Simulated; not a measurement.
{"formula": "GeSi", "crystal": "ordered SiGe", "space_group": "F-43m", "property": "how much a point defect lowers the lattice thermal conductivity", "of": {"defect": "P on Ge's site", "site": "4a (0, 0, 0)", "charge": 0, "unpaired_electrons": 1, "masses_amu": {"P": 31.0, "Ge": 72.6}, "1e20_per_cm3_as_percent_of_the_atoms": 0.21}, "method": {"programs": "VASP 6.6.1, with our own scripts for the relaxations and force constants", "steps": ["The defect's spin and starting structure were taken from a separate search of ours in VASP, among several structures. By that search's energies in r²SCAN, set against HSE06's band edges, this is its stable charge for Fermi levels from 1.04 to 1.09 eV above the valence-band top, in a gap of 1.09 eV.", "The aim was to relax it in r²SCAN in supercells of 64 and 216 sites, and in HSE06 and PBEsol in 64, and to take its force constants from moving the nearby atoms by ±0.02 Å, for its scattering of phonons. The runs have a cutoff of 420 eV and one k-point, away from Γ, but for r²SCAN's relaxation in the small supercell, which has 4 symmetric ones."], "sites_in_the_supercells": {"small": 64, "large": 216}}, "no_result": "Relaxed in r²SCAN, in the large supercell, its highest filled level lies only 0.05 eV below the lowest empty one of that spin. Its vibrations would then mix those levels, which force constants don't describe.", "structure": {"host": {"cell_in_Å": {"r²SCAN": {"a": 5.553}, "HSE06": {"a": 5.546}, "PBEsol": {"a": 5.56}}, "sites_in_r²SCAN": [["Ge", "4a", 0.0, 0.0, 0.0], ["Si", "4c", 0.25, 0.25, 0.25]], "starting_structure": "a calculated one from the Materials Project"}}, "run_times": ["r²SCAN relaxation in VASP, 3 runs (64 to 216 atoms): 563 to 1,880 s each on 32 vCPUs (AMD EPYC).", "r²SCAN relaxation in VASP (64 atoms): 101 s on 16 vCPUs (AMD EPYC).", "r²SCAN force constants in VASP, 4 runs (64 atoms): 609 to 1,547 s each on 16 vCPUs (AMD EPYC).", "the change in the force constants, and the supercell's stability, 4 runs: 1 to 2 s each on 4 vCPUs (AMD EPYC, Intel Xeon).", "HSE06 relaxation in VASP (64 atoms): 372 s on 16 vCPUs (Intel Xeon).", "PBEsol relaxation in VASP, 2 runs (64 atoms): 112 to 143 s each on 16 vCPUs (Intel Xeon).", "PBEsol force constants in VASP, 2 runs (64 atoms): 426 to 465 s each on 16 vCPUs (AMD EPYC)."]}